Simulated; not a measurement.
{"formula": "Al4Sb3As", "space_group": "P-43m", "property": "a dopant's or impurity's charge states, levels and formation energy", "of": {"defect": "interstitial Na"}, "series": ["Guests between the atoms in Al4Sb3As (P-43m)", "Na between the atoms in different crystals"], "results": {"r²SCAN+rVV10": {"method": {"name": "r²SCAN+rVV10 supercell at one k-point, searched from several starting structures in PBEsol, corrected for its size, and set against HSE06's band edges, with the energies of the states that are stable or nearly so from a larger supercell of 96 atoms at four k-points", "program": "VASP 6.6.1 for the supercells and the alignment of the band edges, and our DFT code for the host's permittivities, gap in HSE06 and competing phases, with our own scripts for the search, the relaxations and the size correction", "known_error": "As it's run here, against 10 measured levels of interstitials (all in Si or Ge), this method was 0.08 eV off on average, or 7% of the gap (18% at worst), where guessing mid-gap is 27% off. Any that it didn't find in the gap (2) count as at its edge. That passed our mark. The tests of the method as it's run here weren't blind: the calculation, and our rules for which values count, were refined after results on those cases had been seen, though nothing was fitted to them. Formation energies were checked only for 8 interstitial 3d metals in Si, and were 0.43 eV (16%) from measured ones on average, and mostly too low.", "formation_energies": "They are VASP's, all raised by 0.02 eV, which is our DFT code's difference from it on single points at a charge of +1, each with its own elements. That is because VASP's PAW files here are lighter."}, "values": {"host_band_gap_in_HSE06_eV": 1.42, "stable_charges": [1, 0], "transition_levels": [{"charges": "+1/0", "rests_on": "a hydrogen-like model with r²SCAN's band mass", "above_valence_band_eV": 1.4, "below_conduction_band_eV": 0.02, "kind": "shallow donor"}], "formation_energy_with_fermi_level_at_valence_band_top_eV": {"+1": -0.18, "0": 1.22}, "formation_energy_with_fermi_level_in_mid_gap_eV": 0.53, "growth_for_these_energies": {"favours_the_defect": "most", "chemical_potentials_from_elements_at_0_K_eV": {"Na": -0.67}, "in_equilibrium_with": ["the phases into which the crystal would decompose, in its place", "elemental Al", "solid AlSb from the Materials Project", "solid Na₇Al₂Sb₅ from the Materials Project"]}}, "bader_charges": {"method": "Bader's partition of r²SCAN+rVV10's density in our DFT code, on VASP's structures and spins, in units of e. They are usually much smaller than formal charges.", "by_the_cell's_charge": {"+1": {"guest": 0.79, "nearest_neighbours": [{"element": "Al", "count": 4, "mean_charge": 1.83, "in_the_perfect_crystal": 1.91}, {"element": "Sb", "count": 6, "mean_charge": -1.86, "in_the_perfect_crystal": -1.87}]}}}, "second_code": {"method": "Our DFT code repeated the stable states in r²SCAN+rVV10 as single points on VASP's structures and spins, with its own PAW files and its own energies of the elements. It then searched each for a lower electronic state, with the spin free and the atoms held. The structures, the band edges, any change in a larger supercell and any hydrogen-like estimate are taken from the first calculation, so those aren't checked.", "formation_energy_from_the_elements_in_mid_gap": {"VASP_eV": -0.16, "dft_eV": -0.14, "difference_as_percent": 10.5}, "search_by_charge": {"+1": "It found no state more than 0.05 eV lower."}}}, "HSE06": {"method": {"name": "HSE06 supercell at one k-point, with the atoms relaxed from where r²SCAN+rVV10 left them after a search in PBEsol, and corrected for its size, with r²SCAN+rVV10's changes of energy in a larger supercell of 96 atoms at four k-points", "program": "Our DFT code, after the semilocal runs in VASP 6.6.1, with our own scripts for the search, the relaxations and the size correction", "known_error": "As it's run here, against 9 measured levels of interstitials (all in Si or Ge), this method was 0.13 eV off on average, or 12% of the gap (28% at worst), where guessing mid-gap is 26% off. Any that it didn't find in the gap (2) count as at its edge. That missed our pass mark, since it lacked over a fifth of the levels. It gave no value for 1 more. The tests of the method as it's run here weren't blind: the calculation, and our rules for which values count, were refined after results on those cases had been seen, though nothing was fitted to them."}, "values": {"host_band_gap_eV": 1.42, "stable_charges": [1, 0], "transition_levels": [{"charges": "+1/0", "rests_on": "a hydrogen-like model with r²SCAN's band mass", "above_valence_band_eV": 1.4, "below_conduction_band_eV": 0.02, "kind": "shallow donor"}]}}, "DD-RSH-CAM": {"method": {"name": "DD-RSH-CAM supercell at one k-point, with the atoms relaxed from where r²SCAN+rVV10 left them after a search in PBEsol, and corrected for its size, with r²SCAN+rVV10's changes of energy in a larger supercell of 96 atoms at four k-points", "program": "Our DFT code, after the semilocal runs in VASP 6.6.1, with our own scripts for the search, the relaxations and the size correction", "known_error": "As it's run here, against 9 measured levels of interstitials (all in Si or Ge), this method was 0.23 eV off on average, or 20% of the gap (54% at worst), and mostly too high, where guessing mid-gap is 26% off. Any that it didn't find in the gap (2) count as at its edge. That missed our pass mark, since it lacked over a fifth of the levels. It gave no value for 1 more. The tests of the method as it's run here weren't blind: the calculation, and our rules for which values count, were refined after results on those cases had been seen, though nothing was fitted to them."}, "values": {"host_band_gap_eV": 1.47, "stable_charges": [1, 0], "transition_levels": [{"charges": "+1/0", "rests_on": "a hydrogen-like model with r²SCAN's band mass", "above_valence_band_eV": 1.45, "below_conduction_band_eV": 0.02, "kind": "shallow donor"}]}}}, "agreement": "The functionals r²SCAN+rVV10, HSE06 and DD-RSH-CAM agree that this defect can turn positive (a donor level), and that it is stable at a charge of +1 and 0. A level counts here however deep it is, and needn't dope the crystal. The one level that can be compared is (+1/0): r²SCAN+rVV10, HSE06 and DD-RSH-CAM make it shallow by the same hydrogen-like model, and differ by under 1% of the gap. These results aren't independent: the hybrids start from r²SCAN+rVV10's structures and spins, or from each other's, and try no other charge, and r²SCAN+rVV10 takes HSE06's band edges.", "formation_energy_from_the_elements_in_mid_gap": {"about": "The guest comes from its element at 0 K, and any atom that it replaces returns to its own, so no compound limits their chemical potentials. The Fermi level is in the middle of HSE06's gap, and each method has its own lowest charge there. The elements have r²SCAN's structures and magnetic orders in each method, but for weak moments and moves worth under 0.05 eV, and any change that r²SCAN found in a larger supercell is added in each. Unless it's noted otherwise, the r²SCAN and rev-vdW-DF2 values are VASP's, shifted by our DFT code's difference from it on single points in r²SCAN. The HSE06 value comes from the same code and supercells as its levels, with no dispersion forces. The rev-vdW-DF2 value comes from single points in VASP on r²SCAN's structures and spins, at each charge within 0.5 eV of the lowest in r²SCAN. HSE06's and rev-vdW-DF2's formation energies haven't been checked against measurements.", "r²SCAN+rVV10": {"program": "VASP, shifted towards our DFT code", "charge": 1, "energy_eV": -0.14}, "HSE06": {"program": "our DFT code", "charge": 1, "energy_eV": 0.1, "by_charge_with_fermi_level_at_valence_band_top_eV": {"+1": -0.61}}, "rev-vdW-DF2": {"program": "VASP, shifted towards our DFT code", "charge": 1, "energy_eV": 0.1}, "agreement": {"on_the_sign": "too near zero to tell", "spread_eV": 0.24, "spread_as_percent_of_the_mean_size": 212}}, "explaining_quantities": {"about": "These are for the first supercell, and the charges that came out stable, except those whose energy is only an estimate. Each functional relaxes from the last one's structure, and stops once it's predicted to gain under 8 meV more (16 in r²SCAN, after its first step), so distances may be a few hundredths of an Å off its own minimum, or still the last one's. One k-point can split bonds that should be equal, by as much as 6% for a soft centre in a narrow gap, and so a splitting of that size doesn't show a real distortion. A guest's move off its site may be false too. Orbitals are Kohn–Sham ones at the supercell's one k-point, which misses the band edges, and count from that functional's own valence-band top with no correction for the cell's charge, so they aren't transition levels. The nearest atoms needn't all be bonded.", "host_band_edges_on_r²SCAN+rVV10's_structure_with_the_mean_potentials_aligned": {"r²SCAN+rVV10": {"valence_band_top_eV": 0.0, "conduction_band_bottom_eV": 1.13}, "HSE06": {"valence_band_top_eV": -0.26, "conduction_band_bottom_eV": 1.17}}, "host_static_permittivity_in_r²SCAN_principal_values": [11.3, 11.3, 11.3], "r²SCAN+rVV10": {"moments_and_shares": "within VASP's atomic spheres", "by_charge": {"+1": {"no_atom_moved_in_this_functional": true, "nearest_atoms_Å": {"Al": [2.85, 2.86, 2.86, 2.86], "Sb": [3.03, 3.04, 3.04, 3.05, 3.05, 3.06]}, "largest_move_of_a_host_atom_Å": 0.15, "the_cell's_moment_μB": 0, "highest_filled_orbital": {"eV": -0.55, "percent_on_the_guest": 0}, "lowest_empty_orbital": {"eV": 1.55, "percent_on_the_guest": 4}}}}, "HSE06": {"moments_and_shares": "Hirshfeld's and Voronoi's, in our DFT code", "by_charge": {"+1": {"no_atom_moved_in_this_functional": true, "nearest_atoms_Å": {"Al": [2.85, 2.85, 2.86, 2.86], "Sb": [3.03, 3.04, 3.04, 3.05, 3.06, 3.06]}, "largest_move_of_a_host_atom_Å": 0.15, "the_cell's_moment_μB": 0, "highest_filled_orbital": {"eV": -0.59, "percent_on_the_guest": 1}, "lowest_empty_orbital": {"eV": 1.88, "percent_on_the_guest": 4}}}}, "DD-RSH-CAM": {"moments_and_shares": "Hirshfeld's and Voronoi's, in our DFT code", "by_charge": {"+1": {"no_atom_moved_in_this_functional": true, "nearest_atoms_Å": {"Al": [2.85, 2.86, 2.86, 2.86], "Sb": [3.03, 3.04, 3.04, 3.05, 3.06, 3.06]}, "largest_move_of_a_host_atom_Å": 0.15, "the_cell's_moment_μB": 0, "highest_filled_orbital": {"eV": -0.59, "percent_on_the_guest": 1}, "lowest_empty_orbital": {"eV": 1.93, "percent_on_the_guest": 4}}}}}, "structure": {"host": {"relaxed_in": "r²SCAN+rVV10", "relaxed_by": "our DFT code", "cell": {"a": 6.035}, "sites": [["Al", "4e", 0.2401, 0.2401, 0.2401], ["Sb", "3c", 0, 0.5, 0.5], ["As", "1a", 0, 0, 0]], "starting_structure": "an ordered model of a disordered alloy, made by putting other elements into a structure from the Materials Project or the Crystallography Open Database and relaxing it with the learned potential PET-OMat"}, "defect_in_r²SCAN+rVV10": {"supercell_vectors_Å": [[-6.035, -6.035, 6.035], [-6.035, 6.035, 6.035], [-6.035, 0.0, -12.07]], "the_16_nearest_atoms_from_the_guest_by_charge_Å": {"+1": [["Al", 1.65, -1.64, 1.65], ["Al", 1.63, 1.66, -1.66], ["Al", -1.67, -1.63, -1.66], ["Al", -1.66, 1.66, 1.65], ["Sb", -0.02, -3.03, -0.01], ["Sb", 3.04, 0.03, 0.0], ["Sb", 0.0, 0.02, 3.04], ["Sb", -0.02, 0.02, -3.05], ["Sb", -0.01, 3.05, -0.01], ["Sb", -3.06, 0.03, -0.01], ["Al", 4.47, -1.55, -1.56], ["Al", -1.58, -1.55, 4.47], ["Al", 1.55, -4.47, -1.57], ["Al", 1.55, -1.55, -4.48], ["Al", -1.58, -4.48, 1.56], ["Al", 1.58, 1.6, 4.46]]}}}, "notes": {"on all the methods": ["Charges from +1 to −1 were calculated, in a supercell of 48 atoms whose images lie 10.5 Å apart. There, at one mean-value k-point, away from Γ, VASP relaxed 37 defect structures with PBEsol, and then, with r²SCAN+rVV10, the best at each charge that the defect held. A relaxation stops, often at its first step in the second functional, once it is predicted to gain under 4 meV more in the first or 8 meV in the second (16 after its first step), and that gain is counted. One that runs out of steps may have up to 50 meV left. The size correction (after Kumagai and Oba) uses a static permittivity of 11.3. Of the structures in PBEsol, 24 began from random places, at a charge of +1. An earlier best structure at each such charge was also relaxed further in PBEsol, towards a tolerance of 0.2 meV. Where PBEsol left other forms near the best there, the lowest few were relaxed in r²SCAN+rVV10 too. That stage found no clearly lower state that is counted.", "Only its likeliest places and some random ones were calculated, so a lower one may have been missed.", "A guest that takes a host atom's site, and leaves that atom between the others, can count as this defect too, but the search often misses such forms. The values aren't compared with those of the two as separate defects, which may cost less.", "Only the nearest neighbours are listed, so longer bonds may be left out.", "Every value leaves out spin–orbit coupling, which in r²SCAN+rVV10 narrows the host's gap by 0.18 eV (16%).", "The host was relaxed with its symmetry kept. On a coarser k-mesh that both codes took, VASP's gap with the supercell's PAW files differs from our DFT code's in HSE06 by +0.018 eV (+1.3%), and in DD-RSH-CAM by +0.088 eV (+6.0%). The conduction-band bottom is set by our DFT code's gap, so depths below it from VASP's cells would change by as much against VASP's own.", "DD-RSH-CAM's share of exact exchange comes from the electronic permittivity in r²SCAN, and wasn't made self-consistent. Fitted to the screening in the random-phase approximation on r²SCAN's bands, its inverse range is 1.16 Å⁻¹.", "The search can still miss a lower structure. In 91 settled defects of a random sample, twelve further random starting structures at each charge that they held lowered the least energy at some Fermi level by over 0.1 eV in 11, in r²SCAN's first supercell. The median of those falls was 0.4 eV (17% of the gap), and the largest 1.9 eV. Counting unstable charges too, 27 of 424 states fell by over 0.1 eV. This record's search had one more round than was tested there, and how often that still misses a structure wasn't measured.", "To scale any error here, 0.1 eV is 7% of this crystal's gap in HSE06. The tests and other runs of ours that the methods' notes cite mostly used earlier builds of the programs."], "on r²SCAN+rVV10": ["Aligned by the mean electrostatic potential, HSE06's valence-band top lies 0.26 eV below r²SCAN+rVV10's, and its conduction-band bottom 0.04 eV above r²SCAN+rVV10's, whose gap is 1.13 eV with the supercell's settings. Unless it is said below, a deep level stays put while those edges move, so its depth changes by that edge's shift.", "With r²SCAN+rVV10, VASP also relaxed the states that are stable or nearly so in a larger supercell, of 96 atoms whose images lie 14.8 Å apart, and corrected them likewise. That changed their energies by −0.01 eV at +1. In that cell they and the perfect crystal were last relaxed with four k-points in place of one, which by itself changed their energies by up to 0.01 eV. The results include those changes, while the structures are the first cell's. Any other charge takes the change of the nearest one that was repeated. Counting from the valence-band top, the first cell alone gave (+1/0) shallow, about 0.021 eV from the conduction-band bottom by a hydrogen-like model.", "The level (+1/0) is shallow: no deeper state of its electron was found by a search that began in PBEsol, and a hydrogen-like model with a calculated band mass of 0.2 free-electron masses binds it by roughly 0.021 eV.", "At a charge of +1, it has 4 Al at 2.86 Å and 6 Sb at 3.03 to 3.06 Å.", "These energies put the crystal 26 meV per atom above its competing phases of other formulas, which is within the functional's error, so it is taken as level with them, which narrows the chemical potentials' range or fixes them. From its element at 0 K, whatever else that would form, it costs 0.67 eV less.", "With the Fermi level less than 0.18 eV above the valence-band top its energy is below zero, so it would form until it had pushed the Fermi level back.", "The chemical potentials rest on energies at 0 K in r²SCAN+rVV10, by our DFT code, of the elements, the host and any competing phases, each relaxed within its symmetry and searched for lower magnetic states in small cells. Those phases were picked from lists of known and predicted crystals by earlier calculations and learned potentials' estimates, so one may have been missed. Unmeasured cells that seem to be only the host with a little of the guest weren't counted."], "on HSE06": ["Our DFT code then relaxed the perfect cell and two of the defect's structures in HSE06, on the same lattice but without dispersion forces. The perfect cell's atoms moved by up to 0.01 Å, which gained 0.00 eV, and the defect's structures were given the same moves beforehand. The valence-band top and the gap of 1.42 eV are HSE06's by our DFT code for the crystal's own cell, whose atoms were relaxed likewise, but on a k-mesh and with its symmetry kept. That hardly changed the gap.", "At each structure's end our DFT code searched for a lower electronic state, with the net spin free. The atoms were held in that search, so it can miss a state that is lower only once they have moved. For the states that count it found none more than 0.03 eV lower.", "With r²SCAN+rVV10, VASP also relaxed the states that are stable or nearly so in a larger supercell, of 96 atoms whose images lie 14.8 Å apart, and corrected them likewise. That changed their energies by −0.01 eV at +1. In that cell they and the perfect crystal were last relaxed with four k-points in place of one, which by itself changed their energies by up to 0.01 eV. HSE06 wasn't run in that cell, and its energies at those charges are given the same changes. Any other charge takes the change of the nearest one that was repeated.", "As the Fermi level rises through the gap, the defect's charge goes from +1 to 0. (+1/0) is shallow: no deeper state of its electron was found, and a hydrogen-like model with a calculated band mass of 0.2 free-electron masses binds it by roughly 0.021 eV. No negative state was found to be stable in the gap.", "Counting from the valence-band top, the study from r²SCAN+rVV10's energies, in the same gap, has (+1/0) shallow, about 0.021 eV from the conduction-band bottom by a hydrogen-like model.", "At a charge of +1, it has 4 Al at 2.85 Å and 6 Sb at 3.03 to 3.06 Å.", "The defect's own relaxation in HSE06 gained 0.00 eV at +1 and 0.00 eV at 0.", "A shallow level's depth isn't the hybrid's own, since the model takes the mass and permittivity that the study in r²SCAN used."], "on DD-RSH-CAM": ["Our DFT code then relaxed the perfect cell and two of the defect's structures in DD-RSH-CAM, on the same lattice but without dispersion forces. The perfect cell's atoms hardly moved. The valence-band top and the gap of 1.47 eV are DD-RSH-CAM's by our DFT code for the crystal's own cell, whose atoms were relaxed likewise, but on a k-mesh and with its symmetry kept. That hardly changed the gap. DD-RSH-CAM's share of exact exchange falls from 100% at short range to 10% at long range, which is the inverse of the crystal's electronic permittivity, and is half way between at 0.4 Å.", "At each structure's end our DFT code searched for a lower electronic state, with the net spin free. The atoms were held in that search, so it can miss a state that is lower only once they have moved. For the states that count it found none more than 0.03 eV lower.", "With r²SCAN+rVV10, VASP also relaxed the states that are stable or nearly so in a larger supercell, of 96 atoms whose images lie 14.8 Å apart, and corrected them likewise. That changed their energies by −0.01 eV at +1. In that cell they and the perfect crystal were last relaxed with four k-points in place of one, which by itself changed their energies by up to 0.01 eV. DD-RSH-CAM wasn't run in that cell, and its energies at those charges are given the same changes. Any other charge takes the change of the nearest one that was repeated.", "As the Fermi level rises through the gap, the defect's charge goes from +1 to 0. (+1/0) is shallow: no deeper state of its electron was found, and a hydrogen-like model with a calculated band mass of 0.2 free-electron masses binds it by roughly 0.021 eV. No negative state was found to be stable in the gap.", "Counting from the valence-band top, the study from r²SCAN+rVV10's energies, in HSE06's gap of 1.4 eV, has (+1/0) shallow, about 0.021 eV from the conduction-band bottom by a hydrogen-like model.", "At a charge of +1, it has 4 Al at 2.86 Å and 6 Sb at 3.03 to 3.06 Å.", "The defect's own relaxation in DD-RSH-CAM gained 0.00 eV at +1 and 0.00 eV at 0.", "A shallow level's depth isn't the hybrid's own, since the model takes the mass and permittivity that the study in r²SCAN used."]}, "run_times": ["HSE06 single point, with a search for lower states, in our DFT code (48 atoms): 200 s on 8 vCPUs (Intel Xeon).", "HSE06 relaxation, with a search for lower states, in our DFT code, 3 runs (48 to 49 atoms): 158 to 247 s each on 8 vCPUs (Intel Xeon).", "HSE06 band edges of the host in our DFT code (8 atoms): 7 s on 16 vCPUs (AMD EPYC).", "HSE06 relaxation of the host's own cell in our DFT code (8 atoms): 12 s on 8 vCPUs (Intel Xeon).", "HSE06 band edges of the host in our DFT code (8 atoms): 7 s on 8 vCPUs (AMD EPYC).", "DD-RSH-CAM single point, with a search for lower states, in our DFT code (48 atoms): 338 s on 8 vCPUs (Intel Xeon).", "DD-RSH-CAM relaxation, with a search for lower states, in our DFT code, 3 runs (48 to 49 atoms): 130 to 261 s each on 8 vCPUs (Intel Xeon).", "DD-RSH-CAM band edges of the host in our DFT code (8 atoms): 8 s on 16 vCPUs (AMD EPYC).", "DD-RSH-CAM relaxation of the host's own cell in our DFT code (8 atoms): 22 s on 8 vCPUs (Intel Xeon).", "DD-RSH-CAM band edges of the host in our DFT code (8 atoms): 44 s on 8 vCPUs (Intel Xeon).", "HSE06 single point of a reference in our DFT code (1 atoms): 14 s on 8 vCPUs (AMD EPYC).", "r²SCAN+rVV10 single point, with a search for lower states, in our DFT code, 2 runs (48 to 49 atoms): 53 to 67 s each on 8 vCPUs (Intel Xeon).", "r²SCAN+rVV10 single point of a reference in our DFT code (1 atoms): 3 s on 8 vCPUs (AMD EPYC)."]}